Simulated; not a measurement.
{"formula": "Cr3CoRh4", "space_group": "I4/mmm", "property": "plasma frequency and Fermi velocity", "method": {"name": "r²SCAN", "program": "The DFT code and BoltzTraP2 26.3.1", "known_error": "In our tests on 28 metals, its plasma frequencies missed the measured ones by 13% in the median and were mostly too high, most of all in the magnets Fe and FeSn, at 1.7 and 2.6 times the measured."}, "notes": ["BoltzTraP2 interpolated the bands from 1620 irreducible k-points. The sums over the Fermi surface are at 300 K, without spin–orbit coupling. The plasma frequency is Drude's, unscreened. All electrons are taken to have one mean free path λ, which isn't calculated. Correlations that make electrons heavier are left out.", "These are the figures of the magnetic order that is given, and can change much with that order.", "The remaining notes are on the crystal's structure and ground state.", "r²SCAN puts the magnetic metals Cr, Fe and Co too low in energy beside many of their compounds, so one that has been made can seem unstable, most of all where that element is among its competing phases.", "r²SCAN can give a metal moments that are too large, or that the real one lacks, and can choose the wrong order.", "r²SCAN's large moments on Cr made several metals' volumes over 5% too large in our tests."], "values": {"plasma_frequency_eV": 4.06, "rms_fermi_velocity_1e5_m_per_s": 3.19, "resistivity_times_mean_free_path_1e-16_ohm_m2": 10.4, "lowest_plasma_frequency_eV": 2.63, "highest_plasma_frequency_eV": 4.61, "resistivity_times_mean_free_path_along_best_axis_1e-16_ohm_m2": 8.24, "resistivity_times_mean_free_path_along_worst_axis_1e-16_ohm_m2": 22.0}, "structure": {"cell": {"a": 3.817, "c": 14.565}, "sites": [["Cr", "2a", 0, 0, 0], ["Cr", "4e", 0, 0, 0.2506], ["Co", "2b", 0, 0, 0.5], ["Rh", "8g", 0, 0.5, 0.1217]], "relaxed_in": "r²SCAN", "starting_structure": "a calculated one from the Alexandria database"}, "ground_state": {"method": "r²SCAN", "program": "dft", "energy_above_hull_meV_per_atom": 24, "magnetic_order": "antiferromagnetic"}, "notes_on_the_results": {"notes": ["The plasma frequency is 4.61 eV in the ab plane and 2.63 along c, with a root mean square of 4.06. On their own k-mesh, these sums have 0.82 states per eV and atom at the Fermi level.", "The resistivity times λ is 8.24 × 10⁻¹⁶ Ω m² in the ab plane and 22.0 along c, with a harmonic mean of 10.4."]}, "run_times": {"this_property": ["r²SCAN single point with band energies, 15 runs (16 atoms, 400 k-points, spin-polarised): from 35 s (bands at 110 k-points) to 98 s (bands at 320 k-points) on 16 vCPUs (AMD EPYC), summing to 15 min.", "BoltzTraP2, band interpolation and Boltzmann transport, 5 runs (16 atoms, 38 bands): from 6 s (45 irreducible k-points) to 39 s (1,620 irreducible k-points) on 4 vCPUs (AMD EPYC), summing to 70 s.", "Together these used 3.9 vCPU-hours."]}}